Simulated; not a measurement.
{"formula": "C12H12EuNaO12", "space_group": "C222_1", "property": "orbital make-up of the electronic states", "method": {"name": "r²SCAN+rVV10, with Löwdin's projections of the states", "program": "our DFT code", "known_error": "In our tests on 61 crystals, our DFT code and VASP agreed within 0.05 eV on a centre and 1 point on a share nine times in ten, but another choice of orbitals often changes a share by 10 to 60% of itself, and typically moves a centre by 0.1 eV, or by 0.3 for an early metal's d and 0.7 for a metal's p."}, "notes": ["Our DFT code projects the states on free atoms' orbitals, made orthogonal by Löwdin's method, and our own script averages over energy, so counts and shares are approximate.", "A shell's centre is the mean energy of the middle 80% of its filled states, over all its element's atoms, and its marks are the means around their 10% and 90% points. Its count includes its share of the bonds, so a formally empty shell has one too.", "What a shell has below the lowest energy that is counted, as in the 2s bands of N, O and F, is left out, so its count can be short.", "Energies are from the valence-band top, and states are counted down to −12 eV. A shell may have gaps between its marks, so its centre is a mean and needn't be a level. Weight in a distant band can pull a mark far out, and the centre too.", "The shares of the highest filled and the lowest empty state are means over any states that are degenerate with them. Those within 0.3 eV can differ, since a flatter band nearby can outweigh that state.", "The rest of the states lies in shells that aren't named, such as most elements' outer s, or in no orbital, as between the atoms. Most metals' empty p shells aren't projected on, so their neighbours' counts and shares take in part of that weight.", "The d shell of Eu is wide enough to take in part of the neighbours' states, so its weight in the filled states can be too high.", "These states are calculated without spin–orbit coupling, which would split Eu 4f.", "The remaining notes are on the crystal's structure and ground state.", "r²SCAN puts Eu's filled 4f levels too high, which narrows the gap of a compound of divalent Eu or closes it, and its volume can be 5% too small. It also binds trivalent Eu too weakly, by about 0.6 eV for each Eu atom beyond its usual error, in our test against measurement.", "Beside the open 4f shell of trivalent Ce, Eu or Yb, the gap in r²SCAN+rVV10 usually opens at the 4f levels, and was 4 to 8 times too narrow in our tests on five oxides.", "r²SCAN+rVV10 can choose the wrong magnetic order, or give one to a crystal that really has none."], "caution": "The crystal's structure or ground state is in some doubt; see the notes after the results.", "structure": {"cell": {"a": 6.805, "b": 30.416, "c": 7.496}, "sites": [["Na", "4b", 0, 0.1404, 0.25], ["Eu", "4b", 0, 0.6944, 0.25], ["H", "8c", 0.1203, 0.1045, 0.5978], ["H", "8c", 0.1124, 0.3478, 0.3769], ["H", "8c", 0.107, 0.1002, 0.9134], ["H", "8c", 0.2227, 0.2886, 0.23], ["H", "8c", 0.1865, 0.0494, 0.2256], ["H", "8c", 0.1866, 0.0324, 0.7763], ["C", "4b", 0, 0.4136, 0.25], ["C", "4b", 0, 0.4627, 0.25], ["C", "4b", 0, 0.554, 0.25], ["C", "4b", 0, 0.6027, 0.25], ["C", "8c", 0.0909, 0.2847, 0.3118], ["C", "8c", 0.1044, 0.2417, 0.4141], ["C", "8c", 0.1769, 0.4857, 0.2642], ["C", "8c", 0.1774, 0.4688, 0.7366], ["O", "8c", 0.012, 0.1012, 0.5151], ["O", "8c", 0.0396, 0.241, 0.5699], ["O", "8c", 0.0774, 0.3194, 0.4376], ["O", "8c", 0.1598, 0.3935, 0.281], ["O", "8c", 0.1611, 0.3764, 0.739], ["O", "8c", 0.1776, 0.2089, 0.3347]], "relaxed_in": "r²SCAN+rVV10", "starting_structure": "a measured one from the Crystallography Open Database"}, "values": {"filled_shells": {"Eu 5d": {"electrons_per_atom": 1.2, "centre_eV": -4.07, "lower_mark_eV": -7.8, "upper_mark_eV": -1.1}, "Eu 4f": {"electrons_per_atom": 6.2, "centre_eV": -1.12, "lower_mark_eV": -1.9, "upper_mark_eV": -0.5}, "H 1s": {"electrons_per_atom": 0.5, "centre_eV": -5.83, "lower_mark_eV": -9.0, "upper_mark_eV": -2.3}, "C 2p": {"electrons_per_atom": 2.4, "centre_eV": -4.89, "lower_mark_eV": -9.2, "upper_mark_eV": -0.8}, "O 2p": {"electrons_per_atom": 4.8, "centre_eV": -3.35, "lower_mark_eV": -7.4, "upper_mark_eV": -0.9}}, "shares_within_0.3_eV_of_the_valence_band_top_percent": {"C 2p": 69, "O 2p": 23, "Eu 4f": 6, "the rest": 1}, "shares_within_0.3_eV_of_the_conduction_band_bottom_percent": {"Eu 4f": 87, "O 2p": 10, "C 2p": 1, "the rest": 1}, "shares_of_the_highest_filled_state_percent": {"C 2p": 99, "O 2p": 1}, "shares_of_the_lowest_empty_state_percent": {"Eu 4f": 87, "O 2p": 10, "C 2p": 1, "the rest": 1}, "other_spins_edge_below_the_valence_band_top_eV": 0.0, "other_spins_edge_above_the_conduction_band_bottom_eV": 2.67, "top_and_bottom_have_opposite_spins": false}, "ground_state": {"method": "r²SCAN+rVV10", "program": "our DFT code", "energy_above_hull_meV_per_atom": 141, "magnetic_order": "ferromagnetic", "kind_of_order_is_decided_in_this_method": false}, "notes_on_the_results": {"notes": ["The remaining notes are on the crystal's structure and ground state.", "Its Eu has a moment of about 6 μB, which marks it as trivalent, or nearly so. The real trivalent ion has no moment in its ground state, since its orbital moment, which is left out here, cancels its spin. r²SCAN+rVV10 also puts its one empty majority-spin 4f level at or just above the Fermi level, which closes any real gap or makes it far too narrow.", "The magnetic order is undecided, since the lowest states are too close to rank with confidence."]}, "run_times": {"this_property": ["Our DFT code, r²SCAN+rVV10 single point with density of states (76 atoms, 100 k-points, 648-point k-mesh for the density of states, spin-polarised): 22 min on 16 vCPUs (AMD EPYC)."]}}